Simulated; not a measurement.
{"formula": "ZrCo4Au", "space_group": "F-43m", "property": "plasma frequency and Fermi velocity", "method": {"name": "r²SCAN", "program": "The DFT code and BoltzTraP2 26.3.1", "known_error": "In our tests on 28 metals, its plasma frequencies missed the measured ones by 13% in the median and were mostly too high, most of all in the magnets Fe and FeSn, at 1.7 and 2.6 times the measured."}, "notes": ["BoltzTraP2 interpolated the bands from 220 irreducible k-points. The sums over the Fermi surface are at 300 K, without spin–orbit coupling. The plasma frequency is Drude's, unscreened. All electrons are taken to have one mean free path λ, which isn't calculated. Correlations that make electrons heavier are left out.", "These are the figures of the magnetic order that is given, and can change much with that order.", "The remaining notes are on the crystal's structure and ground state.", "r²SCAN puts the magnetic metals Cr, Fe and Co too low in energy beside many of their compounds, so one that has been made can seem unstable, most of all where that element is among its competing phases.", "r²SCAN can give a metal moments that are too large, or that the real one lacks, and can choose the wrong order."], "values": {"plasma_frequency_eV": 3.78, "rms_fermi_velocity_1e5_m_per_s": 2.7, "resistivity_times_mean_free_path_1e-16_ohm_m2": 11.1, "spin_polarisation_of_current_percent": 41}, "structure": {"cell": {"a": 6.857}, "sites": [["Zr", "4a", 0, 0, 0], ["Co", "16e", 0.6258, 0.6258, 0.6258], ["Au", "4c", 0.25, 0.25, 0.25]], "relaxed_in": "r²SCAN", "starting_structure": "a calculated one from the Alexandria database"}, "ground_state": {"method": "r²SCAN", "program": "dft", "energy_above_hull_meV_per_atom": 46, "magnetic_order": "ferromagnetic"}, "notes_on_the_results": {"notes": ["The mean plasma frequency is 3.18 eV for the majority spin and 2.05 eV for the minority spin, which add in squares. In these sums the two spins have 0.27 and 0.74 states per eV and atom, with root-mean-square velocities of 4.41 and 1.70 × 10⁵ m/s. With one relaxation time, the current's spin polarisation is 41%, in favour of the majority spin."]}, "run_times": {"this_property": ["r²SCAN single point with band energies, 2 runs (6 atoms, 10×10×10 k-mesh, spin-polarised): 17 s (bands at 45 k-points) and 31 s (bands at 104 k-points) on 4 vCPUs (AMD EPYC).", "r²SCAN single point with band energies, 3 runs (6 atoms, 10×10×10 k-mesh, spin-polarised): from 18 s (bands at 220 k-points) to 21 s (bands at 320 k-points) on 16 vCPUs (AMD EPYC), summing to 59 s.", "BoltzTraP2, band interpolation and Boltzmann transport, 3 runs (6 atoms, 12 bands): from 12 s (45 irreducible k-points) to 17 s (220 irreducible k-points) on 4 vCPUs (AMD EPYC), summing to 42 s.", "Together these used 22 vCPU-minutes."]}}